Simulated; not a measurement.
{"formula": "Ba2Y2O5", "space_group": "C2/m", "property": "point defect", "of": {"defect": "interstitial H"}, "method": {"name": "DD-RSH-CAM supercell at one k-point, with the atoms held where r²SCAN left them after a search in PBEsol, and corrected for its size", "program": "VASP 6.6.1, with our DFT code for the band gap and the permittivities, and pydefect 0.10.1 for the correction", "known_error": "Hydrogen's levels were 0.13 eV from measured ones on average in eight semiconductors, though in wide gaps it came out deep where a shallow state is also seen."}, "notes": ["Charges from +1 to −1 were calculated, in a supercell of 72 atoms whose images lie 11.1 Å apart. There, at one mean-value k-point, away from Γ, VASP relaxed eleven defect structures with PBEsol, and then, with r²SCAN, the best at each charge that the defect held. A relaxation stops, often at its first step in the second functional, once it is predicted to gain under 4 meV more in the first or 8 meV in the second, and that gain is counted. One that runs out of steps may have up to 50 meV left. The size correction (after Kumagai and Oba) uses a static permittivity of 13.9 to 19.9 by axis.", "Only its likeliest places were calculated, so a lower one may have been missed. Only the nearest neighbours are listed, so longer bonds may be left out.", "In our tests on nine oxides of Zn, Cd or main-group metals, DD-RSH-CAM's gap was always wider than the measured one, by 0.7 eV on average. So this gap may be too wide, and levels may lie nearer one edge or both than is given.", "The remaining notes are on the crystal's structure and ground state.", "The gap in r²SCAN is typically 20 to 30% too narrow, by our tests."], "caution": "The crystal's structure or ground state is in some doubt; see the notes after the results.", "structure": {"cell": {"a": 12.346, "b": 4.299, "c": 7.082, "beta": 123.71}, "sites": [["Ba", "4i", 0.3702, 0, 0.0214], ["Y", "4i", 0.1125, 0, 0.4132], ["O", "2a", 0, 0, 0], ["O", "4i", 0.1133, 0, 0.7265], ["O", "4i", 0.3442, 0, 0.6188]], "relaxed_in": "r²SCAN", "starting_structure": "a calculated one from the Alexandria database"}, "values": {"host_band_gap_eV": 5.71, "stable_charges": [1, -1], "transition_levels": [{"charges": "+1/-1", "above_valence_band_eV": 4.13, "below_conduction_band_eV": 1.58}]}, "ground_state": {"method": "r²SCAN", "program": "our DFT code", "energy_above_hull_meV_per_atom": 56, "magnetic_order": "none"}, "notes_on_the_results": {"notes": ["VASP then ran DD-RSH-CAM on three of the defect's structures and on the perfect cell, with the atoms held. Those are the states that were stable in r²SCAN or might become so, and the hybrid hasn't tested any other charge. The valence-band top is the perfect cell's highest level, moved by r²SCAN's step from its k-point to the true top, and the gap of 5.7 eV is DD-RSH-CAM's by our DFT code. DD-RSH-CAM's share of exact exchange falls from 100% at short range to 26% at long range, which is the inverse of the crystal's electronic permittivity, and is half way between at 0.4 Å.", "As the Fermi level rises through the gap, the defect's charge goes from +1 to −1. (+1/−1) lies 4.13 eV above the valence-band top and 1.58 eV below the conduction-band bottom. It takes more than one electron at once (negative U), and there the charge 0 lies 1.53 eV higher.", "Counting from the valence-band top, the study from r²SCAN's energies, in HSE06's gap of 4.3 eV, has (+1/−1) at 3.00 eV. That puts (+1/−1) 1.35 eV below HSE06's conduction-band bottom.", "At a charge of +1, it has 1 O at 1.00 Å. At a charge of −1, it has 1 Y at 2.47 Å, 7 O at 2.54 to 2.98 Å and 3 Ba at 2.55 to 2.59 Å.", "The remaining notes are on the crystal's structure and ground state.", "Another structure of this formula, one built by analogy in space group Pbam, lies 5 meV per atom below the crystal."]}, "run_times": {"this_property": ["Our DFT code, r²SCAN DFPT permittivity and Born charges with their ground state (9 atoms, 72 k-points, further k-points of its own for the field's response): 11 s on 16 vCPUs (AMD EPYC).", "Our DFT code, RPA@r²SCAN dielectric matrix at one q-point with its ground state (9 atoms, 4 k-points, 652 empty bands, 150 eV screening cutoff): 9 s on 16 vCPUs (AMD EPYC).", "Our DFT code, DD-RSH-CAM single point (9 atoms, 36 k-points): 30 s on 16 vCPUs (AMD EPYC).", "Our DFT code, DD-RSH-CAM's screened stand-in single point with band energies (9 atoms, 36 k-points, bands at 3 k-points): 23 s on 16 vCPUs (AMD EPYC).", "Our DFT code, r²SCAN single point (9 atoms, 72 k-points): 7 s on 4 vCPUs (Intel Xeon Platinum 8488C).", "Our DFT code, HSE06 single point with band energies (9 atoms, 36 k-points, bands at 3 k-points): 29 s on 16 vCPUs (AMD EPYC).", "Our DFT code, r²SCAN single point with band energies (9 atoms, 135 k-points, bands at 4 k-points): 6 s on 4 vCPUs (AMD EPYC 9R45).", "Our DFT code, r²SCAN DFPT Γ-point phonons, permittivity and Born charges with their ground state (9 atoms, 72 k-points, further k-points of its own for the field's response): 19 s on 16 vCPUs (AMD EPYC).", "pydefect, finite-size charge corrections, 14 runs: 2 to 3 s each on 4 vCPUs, summing to 30 s.", "Its runs, timed or not, include those on the perfect crystal, and the semilocal search for the defect's structures."]}}